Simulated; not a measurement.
{"formula": "Ba6Ge25", "space_group": "P4_132", "property": "a calculation that gave no result", "of": "the elastic constants, and the bulk, shear and Young's moduli, in a hybrid", "method": {"name": "small strains in a hybrid, starting from the crystal as relaxed in r²SCANh", "program": "dft", "in_general": "The crystal is strained slightly along each independent direction, in the hybrid that relaxed it and its own magnetic order. Each cell's atoms are relaxed on a coarse k-mesh, and r²SCAN's change of stress on a fine one corrects for that, except in a magnetic or correlated insulator, or where a strain nearly closes r²SCAN's gap. The moduli are Hill's means at 0 K. The DFT code relaxes the crystal and each strained cell's atoms, and gives the stresses. Our own scripts combine them and fit the constants."}, "notes": ["Its times may leave out other runs that it had begun."], "structure": {"cell": {"a": 14.621}, "sites": [["Ba", "4a", 0.375, 0.375, 0.375], ["Ba", "8c", 0.0583, 0.0583, 0.0583], ["Ba", "12d", 0.125, 0.1891, 0.4391], ["Ge", "8c", 0.2142, 0.2142, 0.2142], ["Ge", "8c", 0.8258, 0.8258, 0.8258], ["Ge", "12d", 0.125, 0.8285, 0.0785], ["Ge", "24e", -0.0021, 0.2935, 0.0418], ["Ge", "24e", 0.0101, 0.3733, 0.3167], ["Ge", "24e", 0.0837, 0.584, 0.6458]], "relaxed_in": "r²SCANh", "starting_structure": "a measured one from the Crystallography Open Database"}, "notes_on_the_results": {"notes": ["For this cell, the hybrid's levels need more than 48 GiB of memory, and no run with more gave a result here."]}, "run_times": {"this_calculation": ["r²SCAN relaxation in a fixed cell for the elastic constants (124 atoms, 4×4×4 k-mesh, 6 steps): 3.1 h on 16 vCPUs (Intel Xeon).", "r²SCAN relaxation in a fixed cell for the elastic constants, 2 runs (124 atoms, 4×4×4 k-mesh, 11 steps): 2.4 to 4.7 h each on 32 vCPUs.", "The DFT code, check of an input that wasn't run for the elastic constants, unfinished, 2 runs: 67 to 77 s each on 32 vCPUs.", "Together these used 281 vCPU-hours."]}}